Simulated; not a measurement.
{"material": "amorphous SiO₂/largely crystalline HfO₂ with an oxide layer of 50% Dy and 50% Hg", "family": "dipole layers between amorphous silica and largely crystalline hafnia", "design": {"dopant": "Hg", "codopant": "Dy", "share": 50}, "added_cations_1e14_per_cm2": {"Dy": 3.63, "Hg": 3.63}, "method": "Learned potentials made this structure. NEP89 quenched the two films, and PET-MAD relaxed them, and then, with every mass set to 25 u, melted the middle of the stack at 5000 K, held it at 3200 K for 4.5 ps, cooled it to 1400 K in 9 ps and then to 100 K, and relaxed it. r²SCAN in our DFT code at 500 eV (PAW, Γ point, dipole correction) then relaxed it for up to 12 steps, towards 0.12 eV/Å. Atoms tagged 0 stayed where the potentials put them, and those tagged 2 moved as one body. The undoped stacks' and crystalline oxides' values were calculated beforehand in our DFT code, with the same PAW files. A threshold shift is the vacuum step of a blank, which is the same stack with a layer of HfO₂, less this stack's. The learned potential is poor for open 4f shells, so it melted Y in place of Dy, and only the DFT relaxation tells the two apart. There Dy is trivalent, with its 4f electrons held in the core, so their levels are left out of the gap.", "check_against_measurements": "This method missed its check: for six elements, differences between mean shifts were 0.32 V off, where 0.25 was allowed and predicting no change gives 0.44. That supports a large change's direction, and not its size. The other quantities are unchecked. Measured with Dy alone, in other stacks: about −0.25 V from a 1 nm cap, of which an unknown share reached the interface (Van Elshocht et al., Journal of Vacuum Science and Technology B 27, 209, 2009). No measured shift was compared for Hg.", "limits": "There is no silicon channel, gate metal or fixed charge, and the layer was put at the interface by hand. The potentials have no explicit long-range electrostatics. PET-MAD's energies favour large dipoles more than r²SCAN's do, so it probably exaggerates differences between layers. The slab's free faces can set its gap. The melt's height is fixed by an assumed volume for each oxide, which the added thickness mostly repeats.", "note": "This is one small glass. Its step scatters from glass to glass by 0.6 to 1.2 V, depending on the layer, so only the mean of many is a prediction. A state's shares are as our DFT code divides it among the atoms, and another division would give other shares.", "caution": "Some of these results are doubtful; see the notes after them.", "zero_of_the_shifts": "The blank only adds HfO₂ to HfO₂, which should shift nothing, yet its vacuum step lies 0.26 ± 0.05 V from that of the stack with no layer, for an unknown cause. So the zero of these shifts is unsure by about that much, and those from the blank were mostly more negative than the measured ones.", "r2SCAN": {"vacuum_step_hafnia_less_silica_eV": -0.229, "slab_gap_eV": 2.447, "highest_filled_state_shares": {"O": 0.96, "Si": 0.0, "Hf": 0.04, "Dy": 0.0, "Hg": 0.0}, "lowest_empty_state_shares": {"O": 0.5, "Si": 0.02, "Hf": 0.04, "Dy": 0.01, "Hg": 0.42}, "threshold_shift_V": -0.747, "largest_force_left_eV_per_angstrom": 0.087, "dopants": {"Dy": {"effective_coordination_number": 5.91, "oxygen_bond_angstrom": 2.297, "share_of_its_oxygens_on_Si": 0.28, "share_of_its_oxygens_on_Hf": 0.78}, "Hg": {"effective_coordination_number": 2.07, "oxygen_bond_angstrom": 2.038, "share_of_its_oxygens_on_Si": 0.25, "share_of_its_oxygens_on_Hf": 0.88}}, "Si_O_Si_bridges": 44, "oxygens_on_one_Si": 8, "O_O_bonds": 0}, "structure_from_the_learned_potentials": {"cell_angstrom": [10.5, 10.5, 29.0], "elements": "O O O O O O Si O Si Si Si O O O O O Si Si Si O O O O O O Si Si Si O O O Si O O O O Si O O O O Si O O O O Si Si O O Si Si O O Si O O O O O Si Si Si Si O O O Si O O O Si O O Hf O O Hf O Hf O O O Hf O Hf O O O O Hf O Hf Hf Hf Hf O O O O O O Hf O O O Hf O Hf O O O O Hf O O Hf Hf O O O Hf O O Hf O Hf O O O Hf Hf O O O Hf Hf O O O O Hf O O Dy Dy O Dy O O Hg O O Dy Hg O Hg O O Hg O O", "tags": "101110011011010001010010011000100001011110010000100011110011111001010101211122122221221112212111211211222111121122221212211221122111221221112221111111111111111111", "positions_angstrom": [[7.768, 2.469, 9.944], [5.072, 6.774, 6.415], [5.923, 4.416, 9.372], [7.63, 4.89, 11.274], [0.869, 8.517, 11.982], [7.881, 7.636, 6.078], [1.552, 8.604, 6.42], [5.74, 8.936, 10.374], [4.375, 4.929, 9.552], [4.148, 9.952, 6.252], [5.68, 10.224, 13.758], [4.263, 6.142, 10.646], [2.979, 3.093, 6.322], [3.3, 2.097, 12.496], [3.766, 5.393, 8.145], [9.77, 1.144, 8.509], [4.413, 2.364, 6.553], [4.667, 9.914, 11.125], [8.202, 1.289, 8.913], [3.608, 3.676, 10.296], [1.189, 4.68, 7.904], [5.832, 3.13, 6.245], [1.332, 0.509, 12.757], [2.469, 7.542, 7.284], [9.342, 5.638, 5.356], [0.827, 6.986, 11.392], [1.954, 2.001, 13.456], [9.357, 4.074, 5.803], [6.7, 7.83, 8.269], [0.802, 9.751, 7.284], [1.022, 6.721, 9.804], [0.252, 5.694, 8.765], [4.373, 0.968, 5.705], [9.897, 6.681, 7.764], [2.63, 5.498, 5.822], [8.077, 7.495, 10.36], [3.447, 0.871, 8.706], [6.702, 0.754, 14.525], [0.726, 10.128, 10.031], [5.794, 3.012, 11.624], [1.273, 7.141, 14.568], [7.42, 2.819, 6.525], [1.883, 1.278, 8.523], [3.997, 4.546, 12.731], [0.444, 3.66, 5.715], [4.423, 2.023, 8.142], [1.805, 4.212, 6.447], [0.62, 0.262, 8.523], [5.606, 0.207, 12.22], [3.784, 10.035, 7.845], [9.432, 7.019, 6.224], [6.34, 7.835, 6.692], [2.443, 1.799, 15.011], [9.544, 5.12, 9.685], [7.125, 8.682, 9.6], [1.995, 6.147, 12.121], [8.34, 2.939, 5.117], [7.462, 1.465, 7.458], [4.16, 7.024, 13.247], [4.008, 0.576, 10.182], [4.151, 3.237, 11.784], [8.691, 6.021, 10.763], [3.636, 6.009, 12.148], [3.541, 6.37, 6.87], [8.438, 3.956, 7.201], [7.791, 10.192, 9.356], [2.795, 9.296, 5.547], [6.818, 3.678, 10.514], [5.598, 9.187, 6.127], [9.411, 10.346, 11.912], [0.24, 7.899, 5.681], [0.485, 10.111, 11.627], [7.736, 2.885, 21.865], [3.395, 6.708, 17.848], [10.101, 5.581, 18.358], [6.55, 4.142, 19.483], [7.735, 9.886, 21.865], [3.897, 1.131, 22.362], [9.068, 4.713, 20.1], [1.232, 6.38, 23.457], [7.779, 1.133, 23.822], [10.264, 6.382, 22.063], [10.263, 2.882, 22.065], [8.256, 2.885, 19.264], [2.526, 4.631, 23.833], [1.232, 2.88, 23.458], [8.904, 8.022, 20.261], [8.955, 6.304, 15.562], [5.374, 0.022, 16.851], [7.779, 4.633, 23.82], [6.486, 2.88, 23.452], [0.612, 10.007, 19.27], [9.149, 4.631, 22.349], [7.763, 4.619, 16.046], [3.116, 6.236, 19.714], [7.235, 0.762, 16.835], [0.086, 1.131, 23.878], [9.115, 3.915, 17.664], [0.924, 5.152, 16.577], [5.339, 1.13, 23.883], [3.95, 4.442, 20.104], [0.997, 3.281, 13.456], [1.232, 9.88, 23.458], [0.085, 4.632, 23.879], [2.485, 6.384, 21.876], [1.298, 5.64, 19.338], [8.451, 7.894, 16.763], [8.601, 9.73, 15.761], [4.867, 2.722, 19.339], [10.262, 9.88, 22.066], [6.576, 1.729, 18.743], [1.732, 9.831, 15.755], [5.01, 9.881, 22.07], [6.486, 6.38, 23.451], [2.526, 1.134, 23.834], [5.339, 8.13, 23.883], [3.498, 0.502, 16.232], [9.149, 1.131, 22.35], [8.992, 1.259, 20.281], [2.484, 2.885, 21.874], [7.736, 6.384, 21.864], [7.214, 6.077, 19.856], [7.17, 2.686, 16.298], [2.527, 8.133, 23.831], [3.898, 8.13, 22.36], [3.381, 8.275, 20.161], [5.444, 7.163, 14.856], [5.339, 4.63, 23.882], [7.778, 8.132, 23.819], [5.606, 7.019, 19.459], [2.501, 10.053, 19.782], [9.115, 9.867, 19.56], [0.085, 8.129, 23.88], [5.01, 2.88, 22.07], [3.13, 9.829, 17.911], [6.486, 9.879, 23.452], [9.15, 8.13, 22.349], [3.869, 8.023, 15.688], [9.124, 1.139, 17.772], [3.815, 1.152, 20.156], [5.01, 6.38, 22.068], [3.897, 4.63, 22.361], [2.484, 9.887, 21.875], [3.777, 2.4, 17.583], [4.968, 8.407, 17.909], [2.615, 8.751, 13.722], [8.671, 4.121, 14.29], [1.795, 7.545, 16.602], [8.06, 6.253, 18.053], [7.756, 9.424, 18.141], [8.951, 9.948, 13.806], [3.486, 9.115, 11.799], [9.88, 6.343, 11.912], [0.179, 5.251, 14.296], [7.488, 2.542, 13.765], [6.089, 5.322, 15.285], [2.368, 3.802, 17.034], [6.292, 8.731, 13.883], [10.297, 7.559, 17.638], [0.222, 0.388, 16.715], [4.182, 10.352, 14.405], [6.467, 7.738, 16.489]]}, "structure_after_r2SCAN": {"cell_angstrom": [10.5, 10.5, 29.0], "elements": "O O O O O O Si O Si Si Si O O O O O Si Si Si O O O O O O Si Si Si O O O Si O O O O Si O O O O Si O O O O Si Si O O Si Si O O Si O O O O O Si Si Si Si O O O Si O O O Si O O Hf O O Hf O Hf O O O Hf O Hf O O O O Hf O Hf Hf Hf Hf O O O O O O Hf O O O Hf O Hf O O O O Hf O O Hf Hf O O O Hf O O Hf O Hf O O O Hf Hf O O O Hf Hf O O O O Hf O O Dy Dy O Dy O O Hg O O Dy Hg O Hg O O Hg O O", "tags": "101110011011010001010010011000100001011110010000100011110011111001010101211122122221221112212111211211222111121122221212211221122111221221112221111111111111111111", "positions_angstrom": [[7.79, 2.468, 9.937], [5.072, 6.774, 6.415], [5.914, 4.363, 9.336], [7.597, 4.881, 11.245], [0.904, 8.428, 11.966], [7.881, 7.636, 6.078], [1.552, 8.604, 6.42], [5.726, 8.906, 10.338], [4.366, 4.861, 9.534], [4.148, 9.952, 6.252], [5.725, 10.008, 13.73], [4.253, 6.053, 10.64], [2.979, 3.093, 6.322], [3.319, 1.964, 12.45], [3.766, 5.393, 8.145], [9.77, 1.144, 8.509], [4.413, 2.364, 6.553], [4.656, 9.861, 11.116], [8.202, 1.289, 8.913], [3.584, 3.603, 10.256], [1.189, 4.68, 7.904], [5.832, 3.13, 6.245], [1.326, 0.405, 12.73], [2.469, 7.542, 7.284], [9.342, 5.638, 5.356], [0.818, 6.906, 11.394], [1.995, 1.842, 13.442], [9.357, 4.074, 5.803], [6.7, 7.83, 8.269], [0.802, 9.751, 7.284], [1.028, 6.695, 9.798], [0.252, 5.694, 8.765], [4.373, 0.968, 5.705], [9.897, 6.681, 7.764], [2.63, 5.498, 5.822], [8.076, 7.483, 10.347], [3.447, 0.871, 8.706], [6.772, 0.486, 14.546], [0.738, 10.085, 10.008], [5.772, 2.943, 11.564], [1.308, 6.97, 14.557], [7.42, 2.819, 6.525], [1.883, 1.278, 8.523], [3.951, 4.42, 12.702], [0.444, 3.66, 5.715], [4.423, 2.023, 8.142], [1.805, 4.212, 6.447], [0.62, 0.262, 8.523], [5.629, 0.094, 12.226], [3.784, 10.035, 7.845], [9.432, 7.019, 6.224], [6.34, 7.835, 6.692], [2.5, 1.567, 14.973], [9.532, 5.105, 9.658], [7.127, 8.676, 9.6], [1.974, 6.03, 12.092], [8.34, 2.939, 5.117], [7.462, 1.465, 7.458], [4.16, 6.899, 13.205], [4.015, 0.546, 10.174], [4.139, 3.127, 11.741], [8.673, 5.998, 10.741], [3.611, 5.885, 12.126], [3.541, 6.37, 6.87], [8.438, 3.956, 7.201], [7.788, 10.189, 9.348], [2.795, 9.296, 5.547], [6.8, 3.646, 10.507], [5.598, 9.187, 6.127], [9.416, 10.161, 11.873], [0.24, 7.899, 5.681], [0.503, 10.01, 11.607], [7.759, 2.444, 21.753], [3.459, 6.344, 17.729], [10.196, 5.238, 18.316], [6.635, 3.748, 19.337], [7.758, 9.445, 21.753], [3.92, 0.69, 22.25], [9.127, 4.315, 19.997], [1.255, 5.94, 23.345], [7.802, 0.692, 23.71], [10.287, 5.942, 21.951], [10.286, 2.441, 21.953], [8.357, 2.49, 19.118], [2.549, 4.19, 23.721], [1.255, 2.44, 23.346], [8.896, 7.538, 20.122], [8.963, 6.06, 15.415], [5.391, -0.292, 16.832], [7.802, 4.192, 23.708], [6.509, 2.439, 23.34], [0.643, 9.588, 19.157], [9.172, 4.191, 22.237], [7.773, 4.375, 16.077], [3.256, 5.844, 19.598], [7.244, 0.447, 16.821], [0.109, 0.69, 23.766], [9.295, 3.578, 17.571], [1.014, 4.916, 16.492], [5.362, 0.689, 23.771], [4.028, 4.024, 19.999], [1.056, 3.131, 13.451], [1.255, 9.439, 23.346], [0.108, 4.191, 23.767], [2.508, 5.943, 21.764], [1.415, 5.276, 19.228], [8.502, 7.573, 16.683], [8.671, 9.395, 15.695], [4.934, 2.316, 19.289], [10.285, 9.44, 21.954], [6.639, 1.311, 18.706], [1.764, 9.602, 15.692], [5.033, 9.44, 21.958], [6.509, 5.939, 23.339], [2.55, 0.693, 23.722], [5.362, 7.689, 23.771], [3.533, 0.239, 16.224], [9.172, 0.69, 22.238], [9.043, 0.838, 20.171], [2.507, 2.444, 21.762], [7.76, 5.944, 21.752], [7.268, 5.683, 19.735], [7.199, 2.434, 16.378], [2.55, 7.692, 23.719], [3.921, 7.69, 22.248], [3.45, 7.88, 20.042], [5.497, 6.92, 14.797], [5.362, 4.19, 23.77], [7.801, 7.691, 23.707], [5.627, 6.57, 19.341], [2.528, 9.647, 19.693], [9.164, 9.434, 19.507], [0.108, 7.689, 23.768], [5.033, 2.44, 21.958], [3.133, 9.428, 17.815], [6.509, 9.439, 23.34], [9.173, 7.69, 22.237], [3.936, 7.78, 15.652], [9.158, 0.864, 17.666], [3.858, 0.718, 20.044], [5.034, 5.939, 21.956], [3.92, 4.19, 22.249], [2.507, 9.446, 21.763], [3.803, 2.067, 17.521], [4.99, 8.064, 17.84], [2.646, 8.575, 13.72], [8.756, 3.848, 14.326], [1.845, 7.321, 16.6], [8.069, 5.831, 17.876], [7.816, 9.111, 18.074], [8.992, 9.618, 13.744], [3.481, 9.044, 11.769], [9.858, 6.299, 11.885], [0.231, 5.055, 14.315], [7.772, 2.166, 13.917], [6.126, 5.073, 15.242], [2.434, 3.522, 16.944], [6.329, 8.508, 13.798], [10.313, 7.217, 17.587], [0.256, 0.148, 16.629], [4.241, 10.133, 14.392], [6.512, 7.477, 16.416]]}, "notes_on_the_results": {"known_limit": "Where our DFT code holds a lanthanide's 4f shell in the core, it uses pslibrary's PAW files with an added f projector. That projector was set by agreement with VASP, so a repeat in VASP isn't wholly independent. "}, "run_times": ["melt and quench of 2 cells with the learned potential PET-MAD, 64 runs (162 atoms): 2,277 to 5,205 s each on 4 vCPUs (AMD EPYC, Intel Xeon).", "r²SCAN relaxation in our DFT code, 122 runs (162 atoms): 187 to 1,549 s each on 16 vCPUs (AMD EPYC, Intel Xeon).", "HSE06 single point in our DFT code, 3 runs (162 atoms): 560 to 1,473 s each on 16 vCPUs (AMD EPYC, Intel Xeon)."]}